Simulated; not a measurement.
{"formula": "Mg2ZnAl3", "space_group": "Cm", "property": "optical response and colour of a metal", "method": {"name": "r²SCAN", "program": "dft", "known_error": "In our tests on 21 metals, its reflectance near 633 nm missed the measured one by 4 percentage points in the median, but by 19 to 28 in copper, TiN and AuAl₂, and in an earlier test by 38 in VN."}, "notes": ["The spectrum is that of independent particles, without local fields or spin–orbit coupling. The free electrons' damping isn't calculated, but taken as 0.1 eV. The transitions between bands are smeared by 0.1 eV, and their lifetimes, which would smooth peaks and dips, are left out.", "A reflectance is a flat surface's at normal incidence, and the colour is that of its mirror reflection in daylight. They and ε are means over polarisations. The film is free-standing and has that mean ε, and the sunlight is AM1.5G. The sphere is far smaller than the wavelength, and a value for a range is a mean over photon energy.", "The lowest plasmon is taken as the first energy at which ε₁ rises through zero with an ε₂ under 2, or under 5 if that zero is sharp. The strongest peak of energy loss can lie far higher. Over 8 eV ε₁ often grazes zero, so the plasmon can be many eV wide, and another zero could have counted. Its energy hasn't been tested against measurement."], "caution": "The crystal's structure or ground state is in some doubt; see the notes after the results.", "structure": {"cell": {"a": 9.428, "b": 4.072, "c": 7.148, "beta": 124.62}, "sites": [["Mg", "2a", 0, 0, 0], ["Mg", "2a", 0.1497, 0, 0.6793], ["Zn", "2a", 0.433, 0, 0.6697], ["Al", "2a", 0.4124, 0, 0.2929], ["Al", "2a", 0.7244, 0, 0.0343], ["Al", "2a", 0.7526, 0, 0.4284]], "relaxed_in": "r²SCAN", "starting_structure": "a guess, made by putting other elements into a known structure and scaling its cell"}, "values": {"unscreened_plasma_energy_of_free_electrons_eV": 5.84, "least_unscreened_plasma_energy_over_polarisations_eV": 5.17, "polarisation_of_plasmon_and_onset": "in the direction in which the crystal conducts best", "lowest_plasmon_eV": 13.37, "interband_onset_eV": null, "reflectance_percent": {"450 nm": 79, "550 nm": 76, "633 nm": 71, "650 nm": 70}, "permittivity_at_633_nm": {"ε1": -6.2, "ε2": 57}, "interband_ε2": {"0.5 eV": 16, "0.75 eV": 22, "1 eV": 32, "1.25 eV": 36, "1.5 eV": 57, "2 eV": 57, "3 eV": 14, "5 eV": 2.1}, "plasmonic_quality_−ε1/ε2_at_633_nm": 0.11, "colour_CIELAB": {"L*": 90, "a*": -2, "b*": -3, "C*": 3}, "sunlight_absorbed_by_an_opaque_piece_percent": 30, "daylight_through_a_10_nm_film_percent": 6, "width_of_hyperbolic_range_eV": 0.0, "absorption_of_a_small_sphere_in_water_um2_per_um3": {"400 to 700 nm": 5.7, "700 to 1350 nm": 2.8}, "mean_interband_ε2_from_800_to_2500_nm": 33}, "ground_state": {"method": "r²SCAN", "program": "dft", "energy_above_hull_meV_per_atom": 46, "magnetic_order": "none"}, "notes_on_the_results": {"notes": ["The free electrons' plasma energy is 5.84 eV (6.7 along b, 5.6 at 21° from c and 5.2 at 14° from a). The plasmon is given for light polarised in the direction in which the crystal conducts best. That polarisation's ε₁ first rises through zero at 1.11 eV, but with an ε₂ of 25 that is too damped to count as a plasmon. The lowest zero that is sharp, or has little loss, is the plasmon at 13.37 eV.", "Up to 8 eV, the mean ε₂ of the transitions between bands has a local peak of 57 at 1.6 eV. For light polarised in the direction in which the crystal conducts best, the ε₂ of the transitions between bands is already over 1 at 0.3 eV, the lowest energy that is looked at, so no onset is given. A clear window, in which it stays under 1 just above the plasmon, is looked for only where the plasmon lies under 5 eV.", "At 633 nm, by axis, ε is −21 + 51i at 4° from c, −7.4 + 61i nearly perpendicular to the bc plane and 10 + 59i along b. Depending on the polarisation, the reflectance runs from 67 to 74%, a contrast of 7 points.", "Between 0.5 and 5 eV, a small sphere of it in water absorbs with its most prominent peak at 1.10 eV, where its cross-section for each volume is 3.1 μm² per μm³ and ε is −1.1 + 25i for the polarisation that absorbs most. By 5 eV that cross-section has risen further, to 63. The sphere's plasmon needs ε₁ near −3.5 and a small ε₂.", "From 0.71 eV to 1.11 eV, ε₁ is negative for one polarisation and positive for another, and that is the widest of several such stretches. But to count as hyperbolic it has to be larger in size than ε₂ in both, and no such range is 0.05 eV wide. Within that stretch it comes nearest at 0.84 eV, where ε is −30 + 28i along b and 20 + 33i at 11° from a.", "The remaining notes are on the crystal's structure and ground state.", "The crystal's relaxation moved far from the starting structure.", "Another structure of this formula, one from Alexandria in space group R-3m, lies 22 meV per atom below the crystal."]}, "run_times": {"this_property": ["r²SCAN single point with independent-particle optics (6 atoms, 576 k-points, 288-point k-mesh for the optics, 56 bands, k·p interpolation between the k-points): 76 s on 4 vCPUs (AMD EPYC)."]}}